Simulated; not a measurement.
{"pair": "W–Tl", "atomic_numbers": [74, 81], "series": ["Short-range repulsion between W and another atom", "Short-range repulsion between Tl and another atom"], "about": "The energy of two neutral atoms as they're pushed together, over that of the separate atoms in the same method. It sets how an ion scatters and slows in plasma etching, sputtering and implantation. Each value is that of the lowest electronic state found with the nuclei at rest. A real collision can be too fast to stay in that state, and can eject electrons, and in a solid the neighbours change the last few eV.", "method": "All-electron calculations in PySCF, spin-unrestricted, with scalar relativity (spin-free X2C), Gaussian nuclei, density fitting and no spin–orbit coupling. The basis is Dyall's uncontracted all-electron triple-zeta one, to which we added even-tempered diffuse functions, and d and f functions in its gaps. It has no counterpoise correction. Of the functionals, r²SCAN is the main one, and only ωB97M-V has a term for dispersion.", "search": "At each distance r²SCAN searched the spins and the numbers of filled σ, π, δ and φ orbitals, in the like double-zeta basis, with real orbitals and the symmetry C2v. It moved one electron at a time, tried the neighbouring distances' configurations and orbitals, and tried opposite spins on the two atoms. The other methods ranked up to twelve of its configurations within 2 eV of its lowest, in that basis. Its own lowest few and each of theirs were then run in the triple-zeta basis, where each method gives its lowest. They all start from r²SCAN's orbitals, so they can miss a state that it puts higher or lacks, as where Hartree–Fock would part the two spins further, or slide into another of the same symmetry. No solution's stability was tested, so one may be a saddle point, and too high. For each free atom, up to eight within 2 eV were run in every method. A d-block atom was also run from every high-spin filling of its s and d orbitals, and of their hybrids. Under about 100 eV, Hartree–Fock then made a like search of its own for the pair, and gives the lower of its two results. MP2 and CCSD(T) weren't run on that search's states.", "correlated_methods": "CCSD(T) is unrestricted MP2 in the triple-zeta basis, plus the difference between CCSD(T) and MP2 in the double-zeta one, without its highest empty orbitals. For the pair it's the lowest over the configurations that are lowest in r²SCAN, ωB97M-V or MP2. A run with an amplitude over 0.6 has broken down, and isn't counted, for the pair or for an atom. CCSD(T) also needs the same Hartree–Fock determinant in both bases. So under 100 eV it isn't given where a jump in the difference between their MP2 correlation energies suggests otherwise, as at about 0.2% of points. MP2 and CCSD(T) correlate the outer 39 of the 155 electrons, and are given only at distances where a gap still lies between those and the rest. In MP2 tests of four heavy pairs that freeze shallow shells, that raised the repulsion by up to 4% at 20 to 110 eV, and by up to 16% at a few eV.", "formulas": "ZBL, Kr–C and Molière aren't calculations of this pair. They're the general screened Coulomb formulas that simulators of sputtering and implantation use, with the last two on Firsov's screening length, as in SDTrimSP's manual (Mutzke et al., report IPP 2019-02).", "numerical_checks": "A sample of 89 pairs was searched again, about twice as widely. Atoms with open d shells are the hardest to search, and there is one such atom in 39 of those pairs, and two in 14. Of the sample's 1845 distances, the second search was over 0.05 eV lower at 5 (at worst by 0.08 eV, for Mg–La at 2.2 Å, or 4% of its energy of 2.11 eV), and the first at 4 (at worst by 0.12 eV, for Br–Zr at 2 Å, or 7.1% of its energy of -1.67 eV). At 24 test geometries of 12 pairs, a much finer grid, exact integrals on the same density, and dropping fewer nearly dependent functions each moved r²SCAN's repulsion by at most 0.004 eV, and at most 0.7%.", "lab_check": "This sort of pair hasn't been checked against measurements, which we have only for pairs of noble gases. Pairs of noble gases missed our check against 26 curves of 14 pairs, which were fitted to the scattering of fast beams between 1954 and 1974, and mostly come from one review (Leonas, Sov. Phys. Usp. 15, 266 (1973)). At the middles of those curves, from 0.4 to 78 eV, r²SCAN's closest approach is off by a mean 5.4% (the mark was 5%, the signed mean is +3.7% and the worst 13%), CCSD(T)'s by 5.4% and the ZBL formula's by 9.7%. In its changes between pairs, of a mean 0.61 Å, r²SCAN is off by 21% (the mark was a third), with the right sign in 219 of the 222 over 0.1 Å.", "doubts": ["All the methods lack spin–orbit coupling, which is strong in Tl and W. In rough tests of six pairs with W, Pt, Pb or Bi (smeared r²SCAN without spin, in the double-zeta basis), it raised the repulsion by 8 to 48% at 2 to 5 eV, and moved it by up to 5% near 35 eV, and by at most 0.6% over 200 eV. So the last few eV are probably too low, and the free atom's spin needn't be the real one's.", "Some of these results are doubtful; see the notes after them."], "free_atoms_in_r²SCAN": {"W": {"spin": 6, "highest_filled_level_eV": -4.3}, "Tl": {"spin": 1, "highest_filled_level_eV": -2.89}}, "energies_eV": [{"distance_Å": 0.45, "r²SCAN": 7882.5, "LDA": 7862.4, "PBE0": 7876.4, "ωB97M-V": 7880.3, "Hartree–Fock": 7887.6, "ZBL": 9147.6, "Kr–C": 7461.8, "Molière": 9595.7}, {"distance_Å": 0.5, "r²SCAN": 5494.6, "LDA": 5478.0, "PBE0": 5489.6, "ωB97M-V": 5492.6, "Hartree–Fock": 5497.9, "ZBL": 6546.1, "Kr–C": 5250.6, "Molière": 6938.9}, {"distance_Å": 0.6, "r²SCAN": 2822.4, "LDA": 2811.1, "PBE0": 2819.4, "ωB97M-V": 2821.3, "Hartree–Fock": 2824.5, "ZBL": 3534.5, "Kr–C": 2742.9, "Molière": 3742.7}, {"distance_Å": 0.7, "r²SCAN": 1567.4, "LDA": 1558.7, "PBE0": 1565.5, "ωB97M-V": 1566.8, "Hartree–Fock": 1570.8, "ZBL": 2012.6, "Kr–C": 1510.2, "Molière": 2079.0}, {"distance_Å": 0.8, "r²SCAN": 909.9, "LDA": 902.9, "PBE0": 908.7, "ωB97M-V": 909.6, "Hartree–Fock": 914.1, "ZBL": 1192.9, "Kr–C": 862.3, "Molière": 1179.3}, {"distance_Å": 0.9, "r²SCAN": 546.9, "LDA": 541.3, "PBE0": 546.2, "ωB97M-V": 546.8, "Hartree–Fock": 551.4, "MP2": 545.5, "CCSD(T)": 547.1, "ZBL": 730.5, "Kr–C": 505.2, "Molière": 679.6}, {"distance_Å": 1.0, "r²SCAN": 339.3, "LDA": 334.6, "PBE0": 338.8, "ωB97M-V": 339.1, "Hartree–Fock": 343.6, "MP2": 337.7, "CCSD(T)": 339.3, "ZBL": 459.9, "Kr–C": 301.5, "Molière": 396.6}, {"distance_Å": 1.1, "r²SCAN": 216.2, "LDA": 212.1, "PBE0": 215.9, "ωB97M-V": 216.1, "Hartree–Fock": 220.5, "MP2": 214.7, "CCSD(T)": 216.1, "ZBL": 296.8, "Kr–C": 182.4, "Molière": 233.8}, {"distance_Å": 1.2, "r²SCAN": 140.9, "LDA": 137.1, "PBE0": 140.7, "ωB97M-V": 140.8, "Hartree–Fock": 145.3, "MP2": 139.5, "CCSD(T)": 140.8, "ZBL": 195.8, "Kr–C": 111.6, "Molière": 138.9}, {"distance_Å": 1.3, "r²SCAN": 93.38, "LDA": 90.09, "PBE0": 93.34, "ωB97M-V": 93.4, "Hartree–Fock": 98.06, "MP2": 92.32, "CCSD(T)": 93.57, "ZBL": 131.8, "Kr–C": 68.78, "Molière": 83.15}, {"distance_Å": 1.4, "r²SCAN": 62.41, "LDA": 59.42, "PBE0": 62.49, "ωB97M-V": 62.53, "Hartree–Fock": 67.13, "MP2": 61.49, "CCSD(T)": 62.61, "ZBL": 90.33, "Kr–C": 42.7, "Molière": 50.06}, {"distance_Å": 1.5, "r²SCAN": 41.4, "LDA": 38.84, "PBE0": 41.6, "ωB97M-V": 41.74, "Hartree–Fock": 45.94, "MP2": 40.86, "CCSD(T)": 41.68, "ZBL": 62.9, "Kr–C": 26.65, "Molière": 30.29}, {"distance_Å": 1.6, "r²SCAN": 27.37, "LDA": 25.08, "PBE0": 27.61, "ωB97M-V": 27.73, "Hartree–Fock": 31.67, "MP2": 27.1, "CCSD(T)": 27.68, "ZBL": 44.42, "Kr–C": 16.72, "Molière": 18.41}, {"distance_Å": 1.8, "r²SCAN": 11.7, "LDA": 9.805, "PBE0": 11.93, "ωB97M-V": 12.03, "Hartree–Fock": 15.15, "MP2": 11.39, "CCSD(T)": 11.88, "ZBL": 22.96, "Kr–C": 6.654, "Molière": 6.881}, {"distance_Å": 2.0, "r²SCAN": 4.431, "LDA": 3.128, "PBE0": 4.656, "ωB97M-V": 4.768, "Hartree–Fock": 7.009, "MP2": 4.145, "CCSD(T)": 4.577, "ZBL": 12.32, "Kr–C": 2.682, "Molière": 2.603}, {"distance_Å": 2.2, "r²SCAN": 1.048, "LDA": -0.256, "PBE0": 1.158, "ωB97M-V": 0.972, "Hartree–Fock": 3.007, "MP2": 0.929, "CCSD(T)": 0.8, "ZBL": 6.788, "Kr–C": 1.092, "Molière": 0.995}, {"distance_Å": 2.4, "r²SCAN": -0.608, "LDA": -1.858, "PBE0": -0.626, "ωB97M-V": -0.791, "Hartree–Fock": 1.132, "MP2": -1.13, "CCSD(T)": -0.992, "ZBL": 3.817, "Kr–C": 0.449, "Molière": 0.383}, {"distance_Å": 2.6, "r²SCAN": -1.337, "LDA": -2.484, "PBE0": -1.378, "ωB97M-V": -1.524, "Hartree–Fock": 0.313, "MP2": -1.763, "CCSD(T)": -1.714, "ZBL": 2.177, "Kr–C": 0.185, "Molière": 0.149}], "closest_approach": {"about": "The turning point of a head-on collision with that energy in the centre-of-mass frame, by interpolating each method's energies.", "values": [{"energy_eV": 1, "distance_Å": {"r²SCAN": 2.204, "LDA": 2.108, "PBE0": 2.213, "ωB97M-V": 2.198, "Hartree–Fock": 2.422, "MP2": 2.195, "CCSD(T)": 2.185, "ZBL": 2.884, "Kr–C": 2.22, "Molière": 2.199}, "formulas'_errors_in_%_of_r²SCAN's_distance": {"ZBL": 30.8, "Kr–C": 0.7, "Molière": -0.2}, "of_the_methods_but_Hartree–Fock": {"spread_in_%_of_r²SCAN's_distance": 4.8, "against_ZBL": "all stop the atoms closer together"}}, {"energy_eV": 3, "distance_Å": {"r²SCAN": 2.068, "LDA": 2.006, "PBE0": 2.078, "ωB97M-V": 2.076, "Hartree–Fock": 2.201, "MP2": 2.057, "CCSD(T)": 2.067, "ZBL": 2.485, "Kr–C": 1.975, "Molière": 1.971}, "formulas'_errors_in_%_of_r²SCAN's_distance": {"ZBL": 20.2, "Kr–C": -4.5, "Molière": -4.7}, "of_the_methods_but_Hartree–Fock": {"spread_in_%_of_r²SCAN's_distance": 3.5, "against_ZBL": "all stop the atoms closer together"}}, {"energy_eV": 10, "distance_Å": {"r²SCAN": 1.835, "LDA": 1.796, "PBE0": 1.84, "ωB97M-V": 1.843, "Hartree–Fock": 1.91, "MP2": 1.828, "CCSD(T)": 1.839, "ZBL": 2.069, "Kr–C": 1.711, "Molière": 1.724}, "formulas'_errors_in_%_of_r²SCAN's_distance": {"ZBL": 12.8, "Kr–C": -6.7, "Molière": -6.1}, "of_the_methods_but_Hartree–Fock": {"spread_in_%_of_r²SCAN's_distance": 2.6, "against_ZBL": "all stop the atoms closer together"}}, {"energy_eV": 30, "distance_Å": {"r²SCAN": 1.578, "LDA": 1.559, "PBE0": 1.58, "ωB97M-V": 1.581, "Hartree–Fock": 1.615, "MP2": 1.575, "CCSD(T)": 1.58, "ZBL": 1.717, "Kr–C": 1.475, "Molière": 1.502}, "formulas'_errors_in_%_of_r²SCAN's_distance": {"ZBL": 8.8, "Kr–C": -6.5, "Molière": -4.8}, "of_the_methods_but_Hartree–Fock": {"spread_in_%_of_r²SCAN's_distance": 1.4, "against_ZBL": "all stop the atoms closer together"}}, {"energy_eV": 100, "distance_Å": {"r²SCAN": 1.283, "LDA": 1.275, "PBE0": 1.283, "ωB97M-V": 1.283, "Hartree–Fock": 1.295, "MP2": 1.28, "CCSD(T)": 1.284, "ZBL": 1.373, "Kr–C": 1.222, "Molière": 1.264}, "formulas'_errors_in_%_of_r²SCAN's_distance": {"ZBL": 7.0, "Kr–C": -4.7, "Molière": -1.5}, "of_the_methods_but_Hartree–Fock": {"spread_in_%_of_r²SCAN's_distance": 0.7, "against_ZBL": "all stop the atoms closer together"}}, {"energy_eV": 300, "distance_Å": {"r²SCAN": 1.027, "LDA": 1.023, "PBE0": 1.026, "ωB97M-V": 1.027, "Hartree–Fock": 1.03, "MP2": 1.026, "CCSD(T)": 1.027, "ZBL": 1.097, "Kr–C": 1.001, "Molière": 1.053}, "formulas'_errors_in_%_of_r²SCAN's_distance": {"ZBL": 6.9, "Kr–C": -2.5, "Molière": 2.5}, "of_the_methods_but_Hartree–Fock": {"spread_in_%_of_r²SCAN's_distance": 0.3, "against_ZBL": "all stop the atoms closer together"}}, {"energy_eV": 1000, "distance_Å": {"r²SCAN": 0.782, "LDA": 0.781, "PBE0": 0.782, "ωB97M-V": 0.782, "Hartree–Fock": 0.783, "ZBL": 0.835, "Kr–C": 0.773, "Molière": 0.83}, "formulas'_errors_in_%_of_r²SCAN's_distance": {"ZBL": 6.8, "Kr–C": -1.2, "Molière": 6.1}, "of_the_methods_but_Hartree–Fock": {"spread_in_%_of_r²SCAN's_distance": 0.2, "against_ZBL": "all stop the atoms closer together"}}, {"energy_eV": 3000, "distance_Å": {"r²SCAN": 0.59, "LDA": 0.59, "PBE0": 0.59, "ωB97M-V": 0.59, "Hartree–Fock": 0.59, "ZBL": 0.628, "Kr–C": 0.586, "Molière": 0.637}, "formulas'_errors_in_%_of_r²SCAN's_distance": {"ZBL": 6.4, "Kr–C": -0.8, "Molière": 7.9}, "of_the_methods_but_Hartree–Fock": {"spread_in_%_of_r²SCAN's_distance": 0.1, "against_ZBL": "all stop the atoms closer together"}}]}, "momentum_transfer_cross_section": {"about": "The classical scattering integral of 1 − cos θ over the impact area, at that energy in the centre-of-mass frame, by our own quadrature. A calculated curve counts only where it's positive, so the pair's attraction is left out. The nuclear stopping is the energy that the moving atom loses to one at rest, integrated over the impact area, and so is that area times half its loss in a head-on collision. It's for the elements' mean masses, and leaves out electronic stopping.", "values": [{"energy_eV": 100, "area_Å²": {"r²SCAN": 5.91, "LDA": 5.83, "PBE0": 5.91, "ωB97M-V": 5.92, "Hartree–Fock": 6.05, "MP2": 5.89, "CCSD(T)": 5.92, "ZBL": 6.75, "Kr–C": 5.24, "Molière": 5.54}, "formulas'_errors_in_%_of_r²SCAN's_area": {"ZBL": 14.1, "Kr–C": -11.4, "Molière": -6.3}, "nuclear_stopping": {"W on Tl": {"energy_in_the_laboratory_eV": 190, "eV_Å²": {"r²SCAN": 560.0, "ZBL": 639.0}}, "Tl on W": {"energy_in_the_laboratory_eV": 211, "eV_Å²": {"r²SCAN": 622.0, "ZBL": 710.0}}}}, {"energy_eV": 300, "area_Å²": {"r²SCAN": 3.85, "LDA": 3.82, "PBE0": 3.85, "ωB97M-V": 3.85, "Hartree–Fock": 3.88, "MP2": 3.84, "CCSD(T)": 3.85, "ZBL": 4.37, "Kr–C": 3.59, "Molière": 3.92}, "formulas'_errors_in_%_of_r²SCAN's_area": {"ZBL": 13.5, "Kr–C": -6.8, "Molière": 1.7}, "nuclear_stopping": {"W on Tl": {"energy_in_the_laboratory_eV": 570, "eV_Å²": {"r²SCAN": 1090.0, "ZBL": 1240.0}}, "Tl on W": {"energy_in_the_laboratory_eV": 634, "eV_Å²": {"r²SCAN": 1220.0, "ZBL": 1380.0}}}}, {"energy_eV": 1000, "area_Å²": {"r²SCAN": 2.28, "LDA": 2.27, "PBE0": 2.27, "ωB97M-V": 2.27, "Hartree–Fock": 2.28, "ZBL": 2.59, "Kr–C": 2.21, "Molière": 2.51}, "formulas'_errors_in_%_of_r²SCAN's_area": {"ZBL": 13.9, "Kr–C": -3.0, "Molière": 10.2}, "nuclear_stopping": {"W on Tl": {"energy_in_the_laboratory_eV": 1900, "eV_Å²": {"r²SCAN": 2160.0, "ZBL": 2450.0}}, "Tl on W": {"energy_in_the_laboratory_eV": 2112, "eV_Å²": {"r²SCAN": 2400.0, "ZBL": 2730.0}}}}, {"energy_eV": 3000, "area_Å²": {"r²SCAN": 1.33, "LDA": 1.33, "PBE0": 1.33, "ωB97M-V": 1.33, "Hartree–Fock": 1.33, "ZBL": 1.51, "Kr–C": 1.31, "Molière": 1.54}, "formulas'_errors_in_%_of_r²SCAN's_area": {"ZBL": 13.7, "Kr–C": -1.5, "Molière": 15.6}, "nuclear_stopping": {"W on Tl": {"energy_in_the_laboratory_eV": 5699, "eV_Å²": {"r²SCAN": 3780.0, "ZBL": 4300.0}}, "Tl on W": {"energy_in_the_laboratory_eV": 6335, "eV_Å²": {"r²SCAN": 4200.0, "ZBL": 4780.0}}}}]}, "electronic_states": {"about": "In r²SCAN. The screening is the energy as a share of the bare nuclei's repulsion. The spin is the excess of electrons with one spin over those with the other, or 2S. Where S² is well over S(S + 1), the determinant mixes several spin states, and its spin needn't be the true ground state's. Other methods' spins are given where their lowest configuration's differs. A dipole is positive if the second atom's end is. The next configuration's energy is over the lowest's, and is given only where one that was run lies within 1 eV. It has to differ in its numbers of σ, π, δ or φ electrons, or of doubly filled orbitals.", "values": [{"distance_Å": 0.45, "screening": 0.0411, "electrons": "50 σ, 64 π, 32 δ, 9 φ", "spin": 1, "S²": 0.75, "highest_filled_level_eV": -1.97, "dipole_D": -2.27, "next_configuration_eV": 0.21, "starts_tried": 11}, {"distance_Å": 0.5, "screening": 0.0318, "electrons": "51 σ, 64 π, 32 δ, 8 φ", "spin": 1, "S²": 0.75, "highest_filled_level_eV": -3.76, "dipole_D": -2.42, "next_configuration_eV": 0.45, "starts_tried": 19}, {"distance_Å": 0.6, "screening": 0.0196, "electrons": "51 σ, 64 π, 32 δ, 8 φ", "spin": 1, "S²": 0.76, "highest_filled_level_eV": -4.15, "dipole_D": -3.95, "next_configuration_eV": 0.52, "starts_tried": 15}, {"distance_Å": 0.7, "screening": 0.0127, "electrons": "52 σ, 63 π, 32 δ, 8 φ", "spin": 1, "S²": 0.78, "highest_filled_level_eV": -4.61, "dipole_D": -5.32, "spin_in_other_methods": {"Hartree–Fock": 3}, "next_configuration_eV": 0.35, "starts_tried": 18}, {"distance_Å": 0.8, "screening": 0.00843, "electrons": "52 σ, 63 π, 32 δ, 8 φ", "spin": 1, "S²": 0.79, "highest_filled_level_eV": -4.44, "dipole_D": -4.3, "spin_in_other_methods": {"Hartree–Fock": 3}, "next_configuration_eV": 0.37, "starts_tried": 15}, {"distance_Å": 0.9, "screening": 0.0057, "electrons": "52 σ, 63 π, 32 δ, 8 φ", "spin": 1, "S²": 0.83, "highest_filled_level_eV": -4.33, "dipole_D": -4.04, "spin_in_other_methods": {"Hartree–Fock": 3}, "next_configuration_eV": 0.23, "starts_tried": 17}, {"distance_Å": 1.0, "screening": 0.00393, "electrons": "52 σ, 63 π, 32 δ, 8 φ", "spin": 1, "S²": 0.96, "highest_filled_level_eV": -4.29, "dipole_D": -4.0, "spin_in_other_methods": {"Hartree–Fock": 3}, "next_configuration_eV": 0.0, "starts_tried": 18}, {"distance_Å": 1.1, "screening": 0.00276, "electrons": "53 σ, 62 π, 32 δ, 8 φ", "spin": 3, "S²": 3.76, "highest_filled_level_eV": -4.59, "dipole_D": 0.19, "spin_in_other_methods": {"ωB97M-V": 1}, "next_configuration_eV": 0.22, "starts_tried": 21}, {"distance_Å": 1.2, "screening": 0.00196, "electrons": "53 σ, 62 π, 32 δ, 8 φ", "spin": 3, "S²": 3.76, "highest_filled_level_eV": -4.32, "dipole_D": -0.25, "next_configuration_eV": 0.2, "starts_tried": 22}, {"distance_Å": 1.3, "screening": 0.00141, "electrons": "53 σ, 63 π, 31 δ, 8 φ", "spin": 3, "S²": 3.76, "highest_filled_level_eV": -4.41, "dipole_D": -2.68, "next_configuration_eV": 0.2, "starts_tried": 26}, {"distance_Å": 1.4, "screening": 0.00101, "electrons": "53 σ, 63 π, 31 δ, 8 φ", "spin": 3, "S²": 3.79, "highest_filled_level_eV": -4.41, "dipole_D": -2.2, "next_configuration_eV": 0.01, "starts_tried": 22}, {"distance_Å": 1.5, "screening": 0.00072, "electrons": "53 σ, 64 π, 30 δ, 8 φ", "spin": 3, "S²": 4.02, "highest_filled_level_eV": -4.36, "dipole_D": -3.17, "next_configuration_eV": 0.43, "starts_tried": 18}, {"distance_Å": 1.6, "screening": 0.000507, "electrons": "53 σ, 64 π, 30 δ, 8 φ", "spin": 3, "S²": 3.98, "highest_filled_level_eV": -4.25, "dipole_D": -2.74, "next_configuration_eV": 0.55, "starts_tried": 17}, {"distance_Å": 1.8, "screening": 0.000244, "electrons": "53 σ, 64 π, 30 δ, 8 φ", "spin": 3, "S²": 3.96, "highest_filled_level_eV": -4.12, "dipole_D": -1.89, "spin_in_other_methods": {"Hartree–Fock": 5, "MP2": 1}, "next_configuration_eV": 0.33, "starts_tried": 18}, {"distance_Å": 2.0, "screening": 0.000103, "electrons": "54 σ, 63 π, 30 δ, 8 φ", "spin": 5, "S²": 8.91, "highest_filled_level_eV": -3.87, "dipole_D": -1.0, "spin_in_other_methods": {"Hartree–Fock": 7, "MP2": 1}, "next_configuration_eV": 0.37, "starts_tried": 21}, {"distance_Å": 2.2, "screening": 2.67e-05, "electrons": "54 σ, 63 π, 30 δ, 8 φ", "spin": 5, "S²": 9.01, "highest_filled_level_eV": -3.61, "dipole_D": -1.04, "spin_in_other_methods": {"Hartree–Fock": 7}, "next_configuration_eV": 0.1, "starts_tried": 21}, {"distance_Å": 2.4, "screening": -1.69e-05, "electrons": "55 σ, 62 π, 30 δ, 8 φ", "spin": 5, "S²": 8.79, "highest_filled_level_eV": -4.02, "dipole_D": 0.44, "spin_in_other_methods": {"Hartree–Fock": 7}, "next_configuration_eV": 0.28, "starts_tried": 19}, {"distance_Å": 2.6, "screening": -4.03e-05, "electrons": "55 σ, 62 π, 30 δ, 8 φ", "spin": 5, "S²": 8.78, "highest_filled_level_eV": -4.02, "dipole_D": 0.46, "spin_in_other_methods": {"Hartree–Fock": 7}, "next_configuration_eV": 0.55, "starts_tried": 16}]}, "convergence_with_the_basis": [{"distance_Å": 0.6, "r²SCAN_eV": {"double_zeta": 2857.4, "triple_zeta": 2822.4, "quadruple_zeta": 2815.2}, "triple_over_quadruple_in_%": 0.3}, {"distance_Å": 1.0, "r²SCAN_eV": {"double_zeta": 347.6, "triple_zeta": 339.3, "quadruple_zeta": 336.3}, "triple_over_quadruple_in_%": 0.9}, {"distance_Å": 1.6, "r²SCAN_eV": {"double_zeta": 27.98, "triple_zeta": 27.37, "quadruple_zeta": 27.15}, "triple_over_quadruple_in_%": 0.8}, {"distance_Å": 2.0, "r²SCAN_eV": {"double_zeta": 4.524, "triple_zeta": 4.431, "quadruple_zeta": 4.395}, "triple_over_quadruple_in_%": 0.8}], "against_VASP": {"about": "How close VASP's PAW files can come. These are other runs than those above: r²SCAN without spin and with Fermi smearing of 0.3 eV, for the pair and its atoms, so that both codes treat spin and occupations alike. The values are free energies. VASP had its PBE-made files, a cubic box of 11 Å and the stated cutoff. Its error is against PySCF with all electrons, and includes those of its frozen cores, its overlapping spheres, its cutoff and its box, and that of PySCF's basis. The box's reached 3.5% in tests with Cs, at 3 eV. VASP's error is given as a percentage only where the all-electron repulsion is over 3 eV. A null is a run that didn't converge or finish, as VASP's may not where its spheres overlap far.", "values": [{"distance_Å": 1.2, "all_electrons_eV": 138.4, "VASP_eV": {"W and Tl at 400 eV": 20.47, "W_sv and Tl_d at 400 eV": 115.2, "W_sv_GW and Tl_sv_GW at 900 eV": 149.1}, "error_in_%": {"W and Tl at 400 eV": -85.2, "W_sv and Tl_d at 400 eV": -16.8, "W_sv_GW and Tl_sv_GW at 900 eV": 7.7}}, {"distance_Å": 1.3, "all_electrons_eV": 90.95, "VASP_eV": {"W and Tl at 400 eV": 16.63, "W_sv and Tl_d at 400 eV": 78.82, "W_sv_GW and Tl_sv_GW at 900 eV": 96.53}, "error_in_%": {"W and Tl at 400 eV": -81.7, "W_sv and Tl_d at 400 eV": -13.3, "W_sv_GW and Tl_sv_GW at 900 eV": 6.1}}, {"distance_Å": 1.4, "all_electrons_eV": 60.13, "VASP_eV": {"W and Tl at 400 eV": 13.63, "W_sv and Tl_d at 400 eV": 54.29, "W_sv_GW and Tl_sv_GW at 900 eV": 62.72}, "error_in_%": {"W and Tl at 400 eV": -77.3, "W_sv and Tl_d at 400 eV": -9.7, "W_sv_GW and Tl_sv_GW at 900 eV": 4.3}}, {"distance_Å": 1.5, "all_electrons_eV": 39.64, "VASP_eV": {"W and Tl at 400 eV": 11.08, "W_sv and Tl_d at 400 eV": 37.26, "W_sv_GW and Tl_sv_GW at 900 eV": 40.8}, "error_in_%": {"W and Tl at 400 eV": -72.1, "W_sv and Tl_d at 400 eV": -6.0, "W_sv_GW and Tl_sv_GW at 900 eV": 2.9}}, {"distance_Å": 1.6, "all_electrons_eV": 25.81, "VASP_eV": {"W and Tl at 400 eV": 8.75, "W_sv and Tl_d at 400 eV": 25.14, "W_sv_GW and Tl_sv_GW at 900 eV": 26.38}, "error_in_%": {"W and Tl at 400 eV": -66.1, "W_sv and Tl_d at 400 eV": -2.6, "W_sv_GW and Tl_sv_GW at 900 eV": 2.2}}, {"distance_Å": 1.8, "all_electrons_eV": 10.07, "VASP_eV": {"W and Tl at 400 eV": 4.618, "W_sv and Tl_d at 400 eV": 10.31, "W_sv_GW and Tl_sv_GW at 900 eV": 10.24}, "error_in_%": {"W and Tl at 400 eV": -54.1, "W_sv and Tl_d at 400 eV": 2.4, "W_sv_GW and Tl_sv_GW at 900 eV": 1.7}}, {"distance_Å": 2.0, "all_electrons_eV": 2.923, "VASP_eV": {"W and Tl at 400 eV": 1.429, "W_sv and Tl_d at 400 eV": 3.103, "W_sv_GW and Tl_sv_GW at 900 eV": 2.969}}, {"distance_Å": 2.2, "all_electrons_eV": -0.238, "VASP_eV": {"W and Tl at 400 eV": -0.602, "W_sv and Tl_d at 400 eV": -0.164, "W_sv_GW and Tl_sv_GW at 900 eV": -0.225}}, {"distance_Å": 2.4, "all_electrons_eV": -1.549, "VASP_eV": {"W and Tl at 400 eV": -1.625, "W_sv and Tl_d at 400 eV": -1.511, "W_sv_GW and Tl_sv_GW at 900 eV": -1.54}}]}, "notes_on_the_results": {"doubts": ["At 1.4, 1.5, 2 Å a coupled-cluster amplitude is over 0.25, so one determinant describes the pair poorly, and MP2 and CCSD(T) are less sure there."]}, "run_times": ["a free atom's levels in PySCF, in r²SCAN and then Hartree–Fock, to choose its frozen core, 2 runs (1 atoms): 9 to 18 s each on 16 vCPUs (AMD EPYC).", "all-electron runs of a free atom in PySCF: a search of its configurations in r²SCAN, and then LDA, PBE0, ωB97M-V, Hartree–Fock, MP2 and CCSD(T), 2 runs (1 atoms): 54 to 366 s each on 16 vCPUs (AMD EPYC, Intel Xeon).", "all-electron runs of the pair at each distance in PySCF: a search of its configurations in r²SCAN, and then LDA, PBE0, ωB97M-V, Hartree–Fock, MP2 and CCSD(T) (2 atoms): 27,025 s on 32 vCPUs (Intel Xeon).", "a search of the pair's configurations, in all-electron Hartree–Fock in PySCF (2 atoms): 13,985 s on 32 vCPUs (Intel Xeon).", "all-electron runs of a free atom in PySCF, from each high-spin filling of its s and d orbitals: r²SCAN, LDA, PBE0, ωB97M-V, Hartree–Fock, MP2 and CCSD(T) (1 atoms): 236 s on 16 vCPUs (Intel Xeon).", "all-electron r²SCAN single points without spin in PySCF, of the pair and its atoms (2 atoms): 394 s on 16 vCPUs (AMD EPYC)."]}